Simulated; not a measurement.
{"property": "capture of carriers at a defect's level", "host": "4H-SiC", "formula": "SiC", "space_group": "P6_3mc", "defect": "Au on a site of Si", "symbol": "Au_Si", "level": "(-1/-2)", "lies_on": "the hexagonal site of Si", "series": ["Capture at the levels of Au_Si in 4H-SiC", "Capture at the (-1/-2) level of Au_Si in 4H-SiC, alone and with a neighbouring defect", "Capture at the (-1/-2) level of defects on a site of Si in 4H-SiC", "Capture at the (-1/-2) level of Au on a group-IV site, in several hosts"], "method": "Every value is calculated by DFT, and not measured, in our plane-wave PAW DFT code. Each is under its method's name: the screened hybrid HSE06; DD-r²SCAN, which is r²SCAN with a share of 1/ε∞ = 0.151 of unscreened exact exchange; the middle-range hybrid HISS; or plain r²SCAN, whose gap is too narrow. The cell has 160 sites, on r²SCAN's lattice, with a shifted 2×2×2 k-mesh and smooth cutoffs centred on 390 eV (HSE06 and HISS) and 420 eV (DD-r²SCAN and r²SCAN). Each charge's start came from a search of many sites, shapes and spins in r²SCAN and HSE06. HSE06 relaxed those starts. To find two states that a downhill path joins, one charge's structure is then given the other charge and relaxed. Each method relaxed both states at those spins, and followed each along the line through the minima, with closed shells kept unpolarised. Lower electronic states were searched for at both minima's structures, and not at the other points. The points take a looser SCF tolerance than the default, which moved a test's energy by under 0.2 meV. Where the carrier leaves its orbital on the defect, the difference of the two curves is extended as a straight line. Levels have Kumagai and Oba's correction (Phys. Rev. B 89, 195205), and count from that method's own band edges. The ions beyond the cell are added, as a second vibration that a point charge displaces, to the relaxation energies, Huang–Rhys factors, light, barriers and cross-sections. Cross-sections follow Alkauskas, Yan and Van de Walle (Phys. Rev. B 90, 075202), on each method's anharmonic curves. All take HSE06's electron–phonon coupling with the bands within 26 meV of the edge, uncorrected for the cell's charge, and a point charge's Sommerfeld factor at HSE06's harmonic mean mass. That analysis is by our own code. There is no spin–orbit coupling, dispersion term, vibrational entropy or narrowing of the gap by vibrations.", "lab_check": {"result": "This kind missed most of the marks that were set before it was compared with measurements. Only its levels passed. The figures are HSE06's, mostly for Si, Ge and GaN, and no gate oxide or silicon nitride was checked.", "levels": "Passed in HSE06 and DD-r²SCAN, and missed in the other two. 55 of 57 were found, and missed by 0.13 eV on average (10% of the gap), and by up to 0.67. DD-r²SCAN's missed by 0.13, HISS's by 0.18 and r²SCAN's by 0.28. Differences within a host missed by 0.14 eV, which is 90% of their mean size, though those over 0.2 eV had the right sign in 93% of pairs. The only three in oxides (Ga₂O₃ and ZnO) were all about 0.4 eV too shallow (34 to 71% of their depth). HSE06's gaps of GaN and AlN are 8% too narrow, and the other hybrids' 5 to 16% too wide. Oxides' gaps may be further off.", "relaxation_energies": "Missed. 20 were too large by 0.17 eV on average (53% of the measured mean), as an offset and not a factor, and the other hybrids' were larger still. In GaN about 0.07 eV of that comes from how the measured ones are defined. Changes within a host were good to 28%, and those over 0.1 eV had the right sign in 96% of pairs. Ten phonon energies were 37% too low, largely as they leave out the ions beyond the cell.", "light": "Missed. All 16 energies were too low, by 0.45 eV on average (17%; DD-r²SCAN's missed by 12% and HISS's by 11%) and by up to 1.3 in ZnO, though changes over 0.2 eV within a host all had the right sign. Ten widths in GaN were within 11% on average, but their order was unreliable.", "cross_sections": "Missed badly. 30 of 44 got a value. The 16 that release under three times their relaxation energy were off by a median factor of 10, and by up to 10⁵. The other 14 were off by a median factor of about 6,000, and by up to 10¹⁰ or more, nearly all too low, as were all 7 at attractive centres.", "barriers": "Missed. The cross-sections' own had a value for only 11, which missed by 0.02 eV on average, or as much as their size. Of the 16 classical barriers on the curves, 8 were under 0.1 eV, and the rest were 0.12 to 2.3 eV. So a high barrier or a small cross-section here doesn't show that the real capture is slow."}, "known_error": "A random sample, of 69 levels of 25 defects, was repeated in HSE06 in a cell about twice as large, at one k-point. In gaps over 2 eV the levels moved by 0.3% of the gap on average, the relaxation energies by 1.5% of their mean and the barriers by 5% of theirs. In narrower gaps those were 1.3%, 7% and 27%, the last mostly in a few cases. Cross-sections typically moved under twofold, but at worst by over 10⁵ (in Ge). By the later, fuller set of those repeats, about one in nine distances between the minima, and one in seven Huang–Rhys factors, moved by 10% or more. Searching 26 crossings in all coordinates changed their barriers by about 20% of their mean, and lowered 5 by over 0.1 eV. In a small cell, VASP's HSE06 repeated 172 sums of the two relaxation energies to 0.3% of their mean in the wider gaps, and to 0.5% in the narrower. In one more it ended in another electronic state, and was 55% higher. A barrier that rests on an extended curve is rough. Searching 47 defects again, with three times the random moves, found a state that was over 0.1 eV lower at 5 of their 154 stable charges (3%), all in oxides.", "definitions": "Q is the mass-weighted distance along the straight line from the higher charge's minimum (x = 0) to the lower's (x = 1). A charge's relaxation energy is its energy at the other's structure above its own minimum. Its phonon energy is from the cell's curvature along Q about that minimum, and its Huang–Rhys factor counts the phonons in its relaxation. A barrier on the curves is the least classical energy at which the two states meet, with the carrier at its band's edge. Tunnelling or a crossing off the line can make a real activation energy far lower, and a repulsive centre's field adds to it. Marcus's is (released − λ)²/4λ, for the mean relaxation energy λ, where the two are within twofold. A capture is inverted if it releases more than the final charge's relaxation energy. Light's energies are vertical ones, between the level and that band's edge. They're given where they lie in the gap and both charges keep the carrier on the defect, and don't show that it glows. A width is at half height, for a Gaussian. It takes one vibration along the line for all those in the cell, and so is narrower than they would give wherever soft and stiff ones both take part. A cross-section is for direct capture by many phonons alone, into one final structure, and is the coefficient over √(3kT/m), with the density-of-states mass. It leaves out capture through excited or hydrogen-like states, other vibrations, Auger capture and light, so a real one can be far larger. The carrier is taken to be in its band, though many oxides trap holes by themselves. A host's atom between the sites, with an empty site beside it, has sometimes just swung aside by about 1 Å, with its bonds whole. A small v is a vacancy.", "band_gap_eV": {"HSE06": 3.14, "DD-r²SCAN": 3.5, "HISS": 3.68, "r²SCAN": 2.61}, "level_above_valence_band_eV": {"HSE06": 2.13, "DD-r²SCAN": 2.31, "HISS": 2.43, "r²SCAN": 1.82}, "distance_between_the_minima_u½Å": {"HSE06": 1.1, "DD-r²SCAN": 1.18, "HISS": 1.21, "r²SCAN": 1.07}, "longest_move_of_an_atom_Å": {"HSE06": 0.06, "DD-r²SCAN": 0.07, "HISS": 0.07, "r²SCAN": 0.06}, "part_of_each_relaxation_energy_from_ions_beyond_the_cell_eV": 0.09, "states": [{"charge": -1, "net_spin_μB": 2, "structure_in_HSE06": "One Au lies on a 4-fold site of Si, with 4 C at 2.12 to 2.14 Å.", "relaxation_energy_eV": {"HSE06": 0.27, "DD-r²SCAN": 0.27, "HISS": 0.29, "r²SCAN": 0.25}, "phonon_energy_meV": {"HSE06": 35, "DD-r²SCAN": 33, "HISS": 34, "r²SCAN": 34}, "Huang_Rhys_factor": {"HSE06": 5.8, "DD-r²SCAN": 6.4, "HISS": 6.8, "r²SCAN": 5.4}}, {"charge": -2, "net_spin_μB": 1, "structure_in_HSE06": "One Au lies on a 4-fold site of Si, with 4 C at 2.13 to 2.17 Å.", "relaxation_energy_eV": {"HSE06": 0.26, "DD-r²SCAN": 0.27, "HISS": 0.29, "r²SCAN": 0.25}, "phonon_energy_meV": {"HSE06": 35, "DD-r²SCAN": 34, "HISS": 35, "r²SCAN": 34}, "Huang_Rhys_factor": {"HSE06": 5.7, "DD-r²SCAN": 6.2, "HISS": 6.6, "r²SCAN": 5.3}}], "electron_capture": {"reaction": "Au_Si(-1) + e⁻ → Au_Si(-2)", "centre": "repulsive", "energy_released_eV": {"HSE06": 1.01, "DD-r²SCAN": 1.19, "HISS": 1.25, "r²SCAN": 0.78}, "barrier_rests_on_an_extended_curve_in": "HSE06, DD-r²SCAN, HISS and r²SCAN", "Marcus's_barrier_eV": {"HSE06": 0.53, "DD-r²SCAN": 0.77, "HISS": 0.77, "r²SCAN": 0.29}, "emitted_light_eV": {"HSE06": 0.75, "DD-r²SCAN": 0.92, "HISS": 0.95, "r²SCAN": 0.54}, "its_width_at_0_K_eV": {"HSE06": 0.3, "DD-r²SCAN": 0.29, "HISS": 0.31, "r²SCAN": 0.29}, "absorbed_light_that_frees_the_carrier_eV": {"HSE06": 1.28, "DD-r²SCAN": 1.46, "HISS": 1.54, "r²SCAN": 1.03}, "doubts_on_the_cross_section": "In HSE06 the capture releases over three times its relaxation energy, where one vibration gives far too little, and other routes usually take over.", "direct_multiphonon_cross_section_at_300_K_cm²": {"HSE06": 9.5e-21, "DD-r²SCAN": 4.9e-22, "HISS": 4.8e-22, "r²SCAN": 1.9e-19}, "its_range_among_the_hybrids_in_decades": 1.3, "in_HSE06": {"coupling_eV_per_u½Å": 0.02, "coupling_taken_at": "Au_Si(-2)", "Sommerfeld_factor_at_300_K": 0.014, "coefficient_at_300_K_cm³_per_s": 1.9e-13, "cross_section_cm²": {"150 K": 1.4e-21, "450 K": 3.7e-20}, "its_activation_energy_near_300_K_eV": 0.08}}, "hole_capture": {"reaction": "Au_Si(-2) + h⁺ → Au_Si(-1)", "centre": "attractive", "energy_released_eV": {"HSE06": 2.13, "DD-r²SCAN": 2.31, "HISS": 2.43, "r²SCAN": 1.82}, "barrier_rests_on_an_extended_curve_in": "HSE06, DD-r²SCAN, HISS and r²SCAN", "barrier_on_the_curves_eV": {"HSE06": "over 2.5", "DD-r²SCAN": "over 2.5", "HISS": "over 2.5", "r²SCAN": "over 2.5"}, "Marcus's_barrier_eV": {"HSE06": "over 2.5", "DD-r²SCAN": "over 2.5", "HISS": "over 2.5", "r²SCAN": "over 2.5"}, "emitted_light_eV": {"HSE06": 1.86, "DD-r²SCAN": 2.04, "HISS": 2.14, "r²SCAN": 1.57}, "its_width_at_0_K_eV": {"HSE06": 0.31, "DD-r²SCAN": 0.31, "HISS": 0.31, "r²SCAN": 0.3}, "absorbed_light_that_frees_the_carrier_eV": {"HSE06": 2.39, "DD-r²SCAN": 2.58, "HISS": 2.73, "r²SCAN": 2.07}, "doubts_on_the_cross_section": "In HSE06 the capture releases over three times its relaxation energy, where one vibration gives far too little, and other routes usually take over. An attractive centre often captures much faster through its hydrogen-like states.", "direct_multiphonon_cross_section_at_300_K_cm²": {"HSE06": "under 1e-24", "DD-r²SCAN": "under 1e-24", "HISS": "under 1e-24", "r²SCAN": 3.4e-24}, "in_HSE06": {"coupling_eV_per_u½Å": 0.023, "coupling_taken_at": "Au_Si(-1)", "Sommerfeld_factor_at_300_K": 27.0}}, "agreement_between_methods": {"the_level_lies": {"in the gap's upper half": "HSE06, DD-r²SCAN, HISS and r²SCAN"}, "the_lower_barrier_on_the_curves_is": {"the electron's": "HSE06, DD-r²SCAN, HISS and r²SCAN"}, "the_electron's_capture_is": {"inverted": "HSE06, DD-r²SCAN, HISS and r²SCAN"}, "the_hole's_capture_is": {"inverted": "HSE06, DD-r²SCAN, HISS and r²SCAN"}, "range_of_λ_among_the_hybrids_as_percent_of_its_mean": 10}, "atoms_in_HSE06": {"orbital_that_takes_the_carrier": "By Löwdin's projections at x = 0.5 and one k-point, which can make like atoms differ, it has 29% on C4 (mostly p), 21% on Au1 (mostly d) and 16% on C3 (mostly p), and 5% on the half of the atoms that is furthest from the defect.", "bonds_and_near_distances_that_change_most_Å_from_-1_to_-2": ["C3–C4 3.44 → 3.54", "Si3–C4 1.846 → 1.796", "Si4–C3 1.846 → 1.801", "C1–Au1 2.123 → 2.165", "C4–Si2 1.846 → 1.812", "Si5–C4 1.826 → 1.804", "Si1–C2 1.845 → 1.823"], "columns": "atom | place at x = 0, in Å from the defect's middle | move to x = 1, in Å | moments at x = 0 and 1, in μB | Bader charges likewise", "nearest_atoms": ["Au1 | 0.00 0.00 0.00 | -0.01 -0.03 -0.06 | 0.51 0.28 | 0.16 0.07", "C1 | 0.00 0.00 2.12 | 0.00 0.01 -0.01 | 0.03 0.01 | -2.56 -2.60", "C2 | 0.00 1.98 -0.79 | 0.02 0.01 0.01 | 0.24 0.22 | -2.35 -2.38", "C3 | 1.72 -0.99 -0.79 | 0.05 0.02 0.01 | 0.25 0.10 | -2.34 -2.50", "C4 | -1.72 -0.99 -0.79 | -0.06 -0.01 0.02 | 0.25 0.03 | -2.34 -2.59", "Si1 | 1.54 2.68 -0.05 | 0.00 -0.01 0.00 | 0.04 0.02 | 2.86 2.87", "Si2 | -1.55 -2.68 -0.05 | -0.02 0.02 -0.01 | 0.04 0.02 | 2.86 2.86", "Si3 | -3.09 -0.01 -0.05 | -0.01 -0.02 0.00 | 0.04 0.01 | 2.86 2.87", "Si4 | 3.09 -0.01 -0.05 | 0.01 0.00 0.00 | 0.04 0.01 | 2.86 2.87", "Si5 | -1.55 -0.89 -2.61 | -0.01 0.00 0.04 | 0.02 0.00 | 2.88 2.88"]}, "curves_in_HSE06": {"columns": "x | Q in u½Å | the cell's energy in eV above its own minimum, of Au_Si(-1) | of Au_Si(-2). Brackets mark a point that the curve leaves out, as one charge's electrons are changing their state there or before it, and a dash one that wasn't obtained.", "points": ["-3.98 | -4.38 | 2.594 | –", "-2.90 | -3.18 | 1.394 | –", "-1.88 | -2.06 | 0.594 | –", "-0.89 | -0.98 | 0.137 | (0.509)", "0.00 | 0.00 | 0.000 | 0.175", "0.25 | 0.27 | 0.011 | 0.100", "0.50 | 0.55 | 0.044 | 0.045", "0.75 | 0.82 | 0.099 | 0.011", "1.00 | 1.10 | 0.177 | 0.000", "1.88 | 2.07 | (0.502) | 0.145", "2.79 | 3.06 | – | 0.611", "3.68 | 4.04 | – | 1.412", "4.59 | 5.05 | – | 2.613"]}, "host_crystal": {"primitive_cell_Å": ["3.0779 0.0000 0.0000", "-1.5390 2.6655 0.0000", "0.0000 0.0000 10.0772"], "supercell_matrix": [[0, 4, 0], [2, -1, -1], [-5, -2, 0]], "nearest_image_Å": 12.3, "means_over_directions_in_r²SCAN": {"optical_permittivity": 6.64, "static_permittivity": 10.0, "mean_longitudinal_optical_phonon_meV": 121}, "masses_of_one_band_and_valley_in_HSE06": {"electron": {"density_of_states": 0.35, "harmonic_mean": 0.34}, "hole": {"density_of_states": 1.6, "harmonic_mean": 0.68}}}, "run_times": ["HSE06 relaxation and search for lower electronic states in our DFT code, 3 runs (160 atoms): 27 to 33 s each on one H200.", "HSE06 in our DFT code: both charges' relaxations, the points of both curves, and the searches for lower electronic states (160 atoms): 249 s on one H200.", "HSE06 relaxation of the perfect supercell, and band edges in the primitive cell, in our DFT code (160 atoms): 12 s on one H200.", "HSE06 electron–phonon couplings with the band edges in our DFT code (160 atoms): 138 s on one H100.", "DD-r²SCAN in our DFT code: both charges' relaxations, the points of both curves, and the searches for lower electronic states (160 atoms): 429 s on one H100.", "DD-r²SCAN relaxation of the perfect supercell, and band edges in the primitive cell, in our DFT code (160 atoms): 17 s on one H200.", "HISS in our DFT code: both charges' relaxations, the points of both curves, and the searches for lower electronic states (160 atoms): 294 s on one H100.", "HISS relaxation of the perfect supercell, and band edges in the primitive cell, in our DFT code (160 atoms): 33 s on one H200.", "r²SCAN in our DFT code: both charges' relaxations, the points of both curves, and the searches for lower electronic states (160 atoms): 627 s on 32 vCPUs (AMD EPYC).", "r²SCAN relaxation of the perfect supercell, and band edges in the primitive cell, in our DFT code (160 atoms): 19 s on 32 vCPUs (AMD EPYC)."]}